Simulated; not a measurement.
{"formula": "Pr3Si2O8Cl", "space_group": "C2/c", "property": "lattice thermal conductivity", "of": {"temperature_K": 300}, "method": {"name": "the phonons' Boltzmann equation with three-phonon, four-phonon and isotope scattering, and wave-like tunnelling between branches, on forces from r²SCAN", "program": "Our DFT code, phono3py 4.13 and FourPhonon 1.3, with our own scripts for the force constants", "known_error": "In our test of r²SCAN near 300 K on 44 crystals that are bonded in three dimensions, it lay typically 13% above single crystals' measured values and 50% above polycrystals', and one in ten was off by a factor of 2."}, "notes": ["The crystal is taken as perfectly ordered, and any mixing of its elements on one kind of site, as in a solid solution, would usually lower the conductivity, and greatly if their masses differ widely.", "The conductivity is a mean over directions, for the perfect lattice as it is at 0 K, whether or not that survives to this temperature.", "The force constants were fitted to the forces in 70 randomly displaced supercells, with Born charges found by perturbation theory in our DFT code with r²SCAN.", "The strongest bonds set the cubic forces' share, which says little of a loosely held atom.", "The carriers' medians are weighted by the heat that each mode carries, and that of the free path needn't be the product of the other two. These medians follow whichever modes still carry the heat, so more scattering can raise them.", "Branches are counted from the lowest at each wavevector.", "The phonons' mesh has 210 wavevectors, and a listed mode's share of the heat is that of all its equivalent wavevectors together. The modes nearest Γ also stand for the longer waves that the mesh misses, so their shares, and those of the lowest frequencies, depend on the mesh.", "Tunnelling between branches is in the conductivity, and is left out of the shares of the heat and of the medians.", "The 4f levels of Pr, which scatter phonons and hold heat in a real crystal, are left out.", "Wavevectors q are in the reciprocal axes of the conventional cell.", "Our tests of these vibrations against measurement had no crystal with a partly filled 4f shell in the core.", "The remaining notes are on the crystal's structure and ground state.", "Pr is calculated as trivalent, with its 4f electrons held in the core, so their moment and levels are left out. Its PAW file is pslibrary's, regenerated with an added f projector that was set by agreement with VASP.", "Pr's filled 4f level can really lie above the anions' bands, and narrow the gap greatly.", "The gap in r²SCAN is usually too narrow, unless a real 4f level lies inside it."], "values": {"conductivity_W_per_m_K": 1.8, "conductivity_by_axis_W_per_m_K": {"a": 1.7, "b": 1.8, "c": 2.1}, "principal_conductivities_W_per_m_K": [1.6, 1.8, 2.1], "isotopically_pure_conductivity_W_per_m_K": 1.9, "conductivity_in_100_nm_grains_W_per_m_K": 1.5, "conductivity_by_axis_within_one_100_nm_grain_W_per_m_K": {"a": 1.4, "b": 1.4, "c": 1.8}, "frequency_below_which_heat_is_carried_in_100_nm_grains_cm-1": {"50%": 67, "90%": 405}, "percent_of_heat_by_the_lowest_three_branches_in_100_nm_grains": 40, "lattice_thermal_diffusivity_mm2_per_s": 0.88, "isochoric_heat_capacity_MJ_per_m3_K": 2.1, "heat_carriers": {"median_free_path_nm": 20, "median_speed_km_per_s": 2.7, "median_lifetime_ps": 5.2, "percent_of_heat_capacity_that_carries_half_the_heat": 0.45}, "frequency_below_which_heat_is_carried_cm-1": {"50%": 59, "90%": 296}, "percent_of_heat_by_frequency_cm-1": {"0 to 100": 74, "100 to 200": 12, "200 to 300": 4, "300 to 400": 2, "400 to 500": 3, "500 to 600": 3, "over 600": 2}, "percent_of_heat_by_branch": {"1": 17, "2": 20, "3": 14, "4": 4, "5": 13, "6": 3, "7 to 84": 30}, "modes_that_carry_the_most_heat": [{"branch": 3, "at": "q = (0, 1/7, 0)", "equivalent_wavevectors": 2, "frequency_cm-1": 43, "speed_km_per_s": 5.5, "lifetime_ps": 13, "percent_of_heat": 4.8}, {"branch": 2, "at": "q = (0, 1/7, 0)", "equivalent_wavevectors": 2, "frequency_cm-1": 24, "speed_km_per_s": 3.2, "lifetime_ps": 36, "percent_of_heat": 4.3}, {"branch": 3, "at": "q = (1/3, 0, 0)", "equivalent_wavevectors": 2, "frequency_cm-1": 42, "speed_km_per_s": 5.3, "lifetime_ps": 12, "percent_of_heat": 4.2}, {"branch": 2, "at": "q = (0, 0, 1/5)", "equivalent_wavevectors": 2, "frequency_cm-1": 24, "speed_km_per_s": 3.1, "lifetime_ps": 29, "percent_of_heat": 3.5}, {"branch": 2, "at": "q = (0, 1/7, 1/5)", "equivalent_wavevectors": 4, "frequency_cm-1": 34, "speed_km_per_s": 3.1, "lifetime_ps": 16, "percent_of_heat": 3.1}, {"branch": 5, "at": "q = (1/3, 1/7, 0)", "equivalent_wavevectors": 4, "frequency_cm-1": 61, "speed_km_per_s": 4.7, "lifetime_ps": 6.4, "percent_of_heat": 3.0}, {"branch": 1, "at": "q = (1/3, 0, 0)", "equivalent_wavevectors": 2, "frequency_cm-1": 24, "speed_km_per_s": 3.0, "lifetime_ps": 26, "percent_of_heat": 3.0}, {"branch": 1, "at": "q = (0, 1/7, 0)", "equivalent_wavevectors": 2, "frequency_cm-1": 23, "speed_km_per_s": 3.0, "lifetime_ps": 25, "percent_of_heat": 2.6}], "heat_capacity_weighted_anharmonic_linewidth_percent_of_frequency": 3.2, "cubic_forces_at_classical_thermal_displacements_percent_of_harmonic": 14, "four_phonon_percent_of_heat_carrying_phonons_scattering": 13, "tunnelling_percent_of_conductivity": 22}, "structure": {"cell": {"a": 14.268, "b": 6.477, "c": 8.834, "beta": 98.27}, "sites": [["Pr", "4e", 0, 0.071, 0.25], ["Pr", "8f", 0.1862, 0.3943, 0.672], ["Si", "8f", 0.1584, 0.0538, 0.0264], ["O", "8f", 0.0778, 0.1242, 0.5342], ["O", "8f", 0.1459, 0.2358, 0.1469], ["O", "8f", 0.1541, 0.1136, 0.8476], ["O", "8f", 0.239, 0.4416, 0.4192], ["Cl", "4e", 0, 0.5228, 0.25]], "relaxed_in": "r²SCAN", "starting_structure": "a calculated one from the Materials Project"}, "ground_state": {"method": "r²SCAN", "program": "our DFT code", "energy_above_hull_meV_per_atom": 0, "magnetic_order_without_4f_moments": "none"}, "notes_on_the_results": {"notes": ["The direction of the lowest principal value lies 20° from the normal to b and c.", "The conductivity would be 14% higher without four-phonon scattering, and unchanged in the relaxation-time approximation.", "Our own correction for the longest sound waves, which phono3py's mesh samples poorly, gives 15% of the conductivity.", "The grains' walls are taken to scatter every phonon. The conductivity in grains includes 0.40 W/(m K) of tunnelling, which was calculated again with the walls' scattering added to the modes' widths. The values by axis within one grain include tunnelling.", "Tunnelling isn't calculated again for the mean values without four-phonon scattering and with one isotope of each element, but is held at 0.40 W/(m K).", "By the fitted force constants, the lowest optical mode at Γ is 54 cm⁻¹, moving the atoms mostly along c, with 91% of its kinetic energy on Cl; and the lowest mode of the waves that double the cell, at q = (1, 0, 1/2), is 47 cm⁻¹, with 80% of its kinetic energy on Cl and 11% on Pr. A mode can be low because its atoms are heavy, so these shares needn't show which atom is held most loosely.", "A separate calculation of its harmonic spectrum, by frozen waves, found no imaginary mode at its own wavevectors."]}, "run_times": {"this_property": ["Drawing of randomly displaced supercells: 4 s on 4 vCPUs (AMD EPYC).", "Our DFT code, r²SCAN single point, 70 runs: from 8 s (112 atoms, 2 k-points) to 41 s (140 atoms, 6 k-points) on 16 vCPUs (AMD EPYC), summing to 23 min.", "Our DFT code, r²SCAN single point, 4 runs (84 atoms, 2 k-points): 25 to 26 s each on 4 vCPUs (AMD EPYC), summing to 1.7 min.", "Our DFT code, r²SCAN DFPT permittivity and Born charges with their ground state (28 atoms, 30 k-points): 2.6 min on 16 vCPUs (AMD EPYC).", "phono3py and FourPhonon, phonon Boltzmann transport with three-phonon scattering and randomly sampled four-phonon processes, after a fit of force constants to given forces (28 atoms, 210 three-phonon q-points): 7.4 min on 16 vCPUs (Intel Xeon).", "Together these used 9.0 vCPU-hours."]}}